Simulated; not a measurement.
{"material": "amorphous Hf₀.₆Ti₀.₄O₂ on Si", "family": "amorphous insulators on silicon, germanium and other cubic channels", "design": {"channel": "Si", "host": "Hf", "guest": "Ti", "share": 0.4, "nitrogen": 0}, "what": "one cell of amorphous Hf₀.₆Ti₀.₄O₂", "formula": "Hf21Ti14O70", "method": "Quenched from the melt with the learned potential PET-MAD, which also gave the vibrations, and relaxed with its cell in r²SCAN (our DFT code). The gap with vibrations is from one snapshot, so its difference from the gap at rest is noisy. A gap is at Γ. It passes over one filled level for every 20 anions, and up to as many empty ones that are spread over fewer than ten atoms. The optical permittivity is from r²SCAN in VASP.", "check_against_measurements": {"summary": "This method failed its check, against internal photoemission from one group on 12 channels and photoemission from seven groups on silicon. Between channels, a change in the insulator's conduction edge over the channel's valence edge was 0.68 eV off (root mean square), where 0.5 was allowed and predicting no change gives 0.70. A change of insulator was 0.69 eV off for electrons, against 0.64, and 0.87 for holes, against 0.92. Without silica, both were about twice as far off as predicting no change. Against internal photoemission, the conduction edges of insulators other than silica lay 0.5 eV too low on silicon, on average, and 0.5 eV too high on germanium. Barriers for holes were 0.7 eV too high on average, and Al₂O₃'s and HfO₂'s on silicon 0.9 to 2.3 eV too high. Nine of the alloy channels weren't compared, SiGe among them. The channel's gap, which the barrier for electrons subtracts, is unchecked, as are the density, the permittivity and the bonds.", "properties": {}}, "caveats": ["By our own rule, a cell is partly crystallised if its cations' strongest Bragg peak is over half a perfect crystal's. Glassy ones have 0.15 to 0.4 of it, and some lie between.", "The hybrid's gaps of these glasses can miss those of real films by about 2 eV either way. Silica's is 9.9 eV against a measured 8.9 (Afanas'ev and Stesmans, 2000)."], "quench_ps": 14.1, "partly_crystallised": false, "density_g_cm3": 6.626, "optical_permittivity_zz": 4.21, "gap_ev": {"r2scan": 3.809, "hse06": 5.07, "dielectric_dependent_pbe0": 5.717, "dielectric_dependent_pbe0_with_vibrations": 5.553}, "cations": {"Hf": {"anions_around": 6.333, "median_bond_angstrom": 2.107}, "Ti": {"anions_around": 5.357, "median_bond_angstrom": 1.931}}, "largest_force_left_ev_angstrom": 0.041, "structure_from_learned_potential": {"lattice_angstrom": [[11.14, 0.0, 0.0], [0.0, 11.14, 0.0], [0.0, 0.0, 11.14]], "sites_fractional": [["O", 0.2468, 0.1581, 0.8523], ["O", 0.9149, 0.673, 0.9579], ["O", 0.2538, 0.7737, 0.6603], ["O", 0.4311, 0.0034, 0.6842], ["O", 0.8109, 0.458, 0.9343], ["O", 0.0794, 0.2462, 0.6316], ["O", 0.1188, 0.0214, 0.6925], ["Ti", 0.6671, 0.3719, 0.4949], ["Ti", 0.6235, 0.6723, 0.7451], ["O", 0.0746, 0.8282, 0.8745], ["Hf", 0.2522, 0.4719, 0.911], ["O", 0.6453, 0.3048, 0.6643], ["O", 0.4211, 0.8166, 0.2365], ["Ti", 0.9655, 0.3835, 0.9418], ["Ti", 0.2287, 0.7637, 0.8267], ["O", 0.6221, 0.7439, 0.295], ["Hf", 0.9103, 0.098, 0.062], ["O", 0.4723, 0.6896, 0.7124], ["O", 0.3676, 0.8751, 0.4426], ["O", 0.0189, 0.5303, 0.526], ["Hf", 0.9551, 0.6956, 0.7833], ["Hf", 0.3865, 0.4897, 0.4112], ["Hf", 0.6057, 0.0928, 0.0688], ["O", 0.2823, 0.5972, 0.2788], ["O", 0.1775, 0.2044, 0.4335], ["O", 0.5387, 0.2533, 0.1039], ["Hf", 0.7031, 0.9019, 0.9121], ["O", 0.0668, 0.4108, 0.2987], ["O", 0.6865, 0.9615, 0.3278], ["O", 0.6327, 0.8589, 0.7454], ["Hf", 0.4241, 0.8363, 0.6133], ["O", 0.3233, 0.8849, 0.8681], ["O", 0.2079, 0.8645, 0.2277], ["O", 0.8524, 0.8594, 0.7928], ["Ti", 0.2889, 0.7552, 0.3392], ["O", 0.1171, 0.3556, 0.8493], ["Hf", 0.4693, 0.4101, 0.1245], ["O", 0.2314, 0.4484, 0.5022], ["O", 0.7856, 0.6618, 0.1559], ["Hf", 0.1833, 0.6154, 0.5728], ["O", 0.3373, 0.4539, 0.7428], ["O", 0.5793, 0.8555, 0.5118], ["O", 0.621, 0.5015, 0.7778], ["Ti", 0.1092, 0.2034, 0.7882], ["Hf", 0.8011, 0.1152, 0.3557], ["Hf", 0.1443, 0.5156, 0.1827], ["Hf", 0.5442, 0.1461, 0.6361], ["O", 0.457, 0.0385, 0.2891], ["O", 0.81, 0.4175, 0.5737], ["O", 0.443, 0.1841, 0.5021], ["Ti", 0.0966, 0.0086, 0.2437], ["O", 0.5098, 0.5214, 0.2744], ["Hf", 0.763, 0.8396, 0.2102], ["Ti", 0.7537, 0.5942, 0.0045], ["O", 0.6821, 0.0524, 0.5839], ["O", 0.5681, 0.0311, 0.8947], ["O", 0.6318, 0.5136, 0.0967], ["O", 0.4093, 0.0359, 0.0491], ["O", 0.1418, 0.729, 0.4344], ["O", 0.9501, 0.8666, 0.243], ["O", 0.4425, 0.4243, 0.9376], ["O", 0.0759, 0.4881, 0.0126], ["Ti", 0.5337, 0.8858, 0.3579], ["Hf", 0.7596, 0.8965, 0.6128], ["O", 0.8949, 0.3119, 0.794], ["O", 0.9641, 0.1077, 0.2467], ["O", 0.6818, 0.2434, 0.4015], ["O", 0.3551, 0.6527, 0.4879], ["O", 0.8469, 0.7138, 0.3856], ["O", 0.9432, 0.7641, 0.5977], ["Hf", 0.0284, 0.0887, 0.5384], ["Ti", 0.6606, 0.5878, 0.2606], ["O", 0.0994, 0.9736, 0.4135], ["O", 0.4651, 0.2254, 0.7852], ["O", 0.0668, 0.6714, 0.1686], ["O", 0.8982, 0.0315, 0.6649], ["O", 0.0627, 0.9819, 0.0778], ["O", 0.6745, 0.7071, 0.9127], ["Ti", 0.3521, 0.9632, 0.1821], ["O", 0.5199, 0.4396, 0.5159], ["O", 0.9305, 0.2172, 0.4522], ["Hf", 0.8441, 0.596, 0.5257], ["O", 0.2675, 0.6471, 0.9318], ["Ti", 0.4808, 0.3937, 0.78], ["O", 0.8533, 0.5636, 0.7281], ["O", 0.8494, 0.8843, 0.0444], ["O", 0.8772, 0.9705, 0.4594], ["O", 0.1157, 0.6202, 0.7484], ["O", 0.7268, 0.509, 0.3919], ["Hf", 0.3887, 0.0511, 0.8613], ["Hf", 0.9854, 0.821, 0.419], ["Ti", 0.9937, 0.9748, 0.7842], ["Hf", 0.3379, 0.1816, 0.3615], ["O", 0.6341, 0.9065, 0.0911], ["Hf", 0.0107, 0.7992, 0.0647], ["O", 0.3748, 0.339, 0.2924], ["O", 0.7126, 0.6973, 0.6061], ["O", 0.2877, 0.4377, 0.09], ["O", 0.0001, 0.103, 0.8827], ["O", 0.2409, 0.0909, 0.225], ["Hf", 0.0692, 0.354, 0.4661], ["O", 0.7628, 0.0776, 0.9574], ["Ti", 0.7785, 0.4062, 0.7432], ["O", 0.7562, 0.1212, 0.1763], ["O", 0.9506, 0.2713, 0.0497]]}, "structure_after_r2scan": {"lattice_angstrom": [[11.19, -0.084, -0.059], [-0.084, 11.093, 0.089], [-0.059, 0.089, 11.182]], "sites_fractional": [["O", 0.2522, 0.1607, 0.8515], ["O", 0.9112, 0.6743, 0.9583], ["O", 0.2535, 0.7741, 0.6596], ["O", 0.4299, 0.9977, 0.6865], ["O", 0.8112, 0.4568, 0.9398], ["O", 0.0786, 0.2485, 0.6318], ["O", 0.1199, 0.0225, 0.6929], ["Ti", 0.6636, 0.3712, 0.4928], ["Ti", 0.6221, 0.6729, 0.745], ["O", 0.0737, 0.8256, 0.8745], ["Hf", 0.2558, 0.4637, 0.9121], ["O", 0.6432, 0.3033, 0.6613], ["O", 0.4201, 0.8183, 0.2383], ["Ti", 0.9649, 0.3844, 0.9399], ["Ti", 0.2264, 0.7596, 0.8246], ["O", 0.6217, 0.745, 0.295], ["Hf", 0.9091, 0.0972, 0.0606], ["O", 0.4725, 0.6873, 0.7073], ["O", 0.3652, 0.8812, 0.4399], ["O", 0.0151, 0.5314, 0.5224], ["Hf", 0.9524, 0.6959, 0.7828], ["Hf", 0.3842, 0.4943, 0.411], ["Hf", 0.6065, 0.0908, 0.0686], ["O", 0.2799, 0.5995, 0.28], ["O", 0.1795, 0.2072, 0.4368], ["O", 0.5371, 0.2488, 0.1111], ["Hf", 0.7023, 0.9003, 0.9146], ["O", 0.0692, 0.4118, 0.2961], ["O", 0.6884, 0.9628, 0.3278], ["O", 0.6356, 0.8558, 0.7461], ["Hf", 0.4218, 0.8343, 0.6071], ["O", 0.3161, 0.8827, 0.8721], ["O", 0.2082, 0.8683, 0.2284], ["O", 0.8529, 0.8603, 0.7946], ["Ti", 0.2877, 0.7578, 0.3387], ["O", 0.1157, 0.3539, 0.8487], ["Hf", 0.4701, 0.406, 0.1283], ["O", 0.23, 0.4534, 0.5037], ["O", 0.7834, 0.664, 0.1569], ["Hf", 0.1791, 0.6173, 0.5711], ["O", 0.3386, 0.443, 0.7458], ["O", 0.578, 0.8553, 0.5108], ["O", 0.6206, 0.499, 0.7787], ["Ti", 0.1137, 0.2027, 0.7876], ["Hf", 0.803, 0.1189, 0.3527], ["Hf", 0.1473, 0.5155, 0.1784], ["Hf", 0.5443, 0.142, 0.6395], ["O", 0.4601, 0.0411, 0.2885], ["O", 0.805, 0.4191, 0.573], ["O", 0.4452, 0.1826, 0.5045], ["Ti", 0.0965, 0.0095, 0.2423], ["O", 0.5051, 0.5255, 0.2725], ["Hf", 0.7665, 0.8395, 0.2144], ["Ti", 0.7533, 0.5923, 0.0069], ["O", 0.6822, 0.0521, 0.5894], ["O", 0.5661, 0.0225, 0.8967], ["O", 0.6325, 0.5096, 0.1006], ["O", 0.409, 0.0351, 0.0492], ["O", 0.1394, 0.7311, 0.4327], ["O", 0.9566, 0.8628, 0.2433], ["O", 0.4439, 0.4165, 0.9415], ["O", 0.0801, 0.487, 0.0083], ["Ti", 0.5361, 0.8876, 0.3561], ["Hf", 0.7608, 0.8978, 0.6145], ["O", 0.8903, 0.3137, 0.7949], ["O", 0.9647, 0.1061, 0.245], ["O", 0.6847, 0.2448, 0.3986], ["O", 0.3542, 0.6581, 0.487], ["O", 0.8426, 0.7213, 0.3873], ["O", 0.9433, 0.7654, 0.5987], ["Hf", 0.0313, 0.0917, 0.5372], ["Ti", 0.657, 0.5886, 0.2594], ["O", 0.1002, 0.977, 0.4141], ["O", 0.4715, 0.2187, 0.7902], ["O", 0.0726, 0.6716, 0.1598], ["O", 0.9012, 0.0309, 0.6625], ["O", 0.0634, 0.9848, 0.0766], ["O", 0.6715, 0.7037, 0.915], ["Ti", 0.3516, 0.9672, 0.1843], ["O", 0.5193, 0.4421, 0.5111], ["O", 0.9334, 0.2201, 0.4489], ["Hf", 0.8415, 0.5977, 0.5249], ["O", 0.2754, 0.6391, 0.9212], ["Ti", 0.4818, 0.3884, 0.7855], ["O", 0.8535, 0.5614, 0.7277], ["O", 0.8493, 0.8877, 0.0478], ["O", 0.878, 0.9746, 0.458], ["O", 0.1103, 0.6221, 0.7448], ["O", 0.7253, 0.5113, 0.3908], ["Hf", 0.3883, 0.0468, 0.8619], ["Hf", 0.9855, 0.8254, 0.4221], ["Ti", 0.995, 0.9747, 0.7841], ["Hf", 0.3374, 0.1808, 0.3651], ["O", 0.6359, 0.9061, 0.0941], ["Hf", 0.0092, 0.8006, 0.0621], ["O", 0.3741, 0.3397, 0.2978], ["O", 0.7141, 0.6973, 0.6082], ["O", 0.2901, 0.4372, 0.0922], ["O", 0.0009, 0.1033, 0.8802], ["O", 0.2424, 0.094, 0.2266], ["Hf", 0.07, 0.3575, 0.4639], ["O", 0.7609, 0.0785, 0.9564], ["Ti", 0.7745, 0.4053, 0.7413], ["O", 0.758, 0.1228, 0.174], ["O", 0.9525, 0.2706, 0.0485]]}, "run_times": ["r²SCAN and HSE06 on the channel's crystal in our DFT code (8 atoms): 26 s on 16 vCPUs (Intel Xeon).", "melt, quench and vibrations of the glass with PET-MAD, 6 runs (105 atoms): 1,919 to 3,175 s each on 4 vCPUs (AMD EPYC).", "r²SCAN relaxation of the glass in our DFT code, 6 runs (105 atoms): 136 to 359 s each on 16 vCPUs (AMD EPYC).", "levels of the glass in our DFT code, once with HSE06 and twice with dielectric-dependent PBE0, 6 runs (105 atoms): 445 to 846 s each on 16 vCPUs (AMD EPYC, Intel Xeon).", "melt and quench of the insulator on the channel with PET-MAD, 10 runs (215 atoms): 458 to 1,498 s each on 16 vCPUs (AMD EPYC, Intel Xeon).", "r²SCAN relaxation of the stack in our DFT code, 10 runs (215 atoms): 150 to 654 s each on 16 vCPUs (AMD EPYC, Intel Xeon)."]}